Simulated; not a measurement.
{"formula": "CaAl2O4", "space_group": "P2_1/c", "property": "core-level shift in X-ray photoemission", "of": {"line": "Ca 2p", "reference": "calcium, in space group 225"}, "method": {"name": "r²SCAN without spin–orbit coupling, with a core electron taken out of one atom in a supercell of 112 atoms, and the valence electrons relaxed (ΔSCF). Our own script subtracts the reference crystal's result", "program": "VASP 6.6.1, with our DFT code and pydefect 0.10.1 for a charged supercell's images", "known_error": "In our tests on 16 lines of oxides with a gap, 11 shifts were 0.4 to 1.5 eV above the measured ones, by 1.1 on average, and the others, which were Ti's and those of the narrow-gap Bi₂O₂Se, were up to 0.8 below them."}, "notes": ["The hole leaves the supercell charged. The screening part includes a correction of +0.66 eV for its periodic images, with the electrons' permittivity of 2.8 to 2.9 that our DFT code gives in r²SCAN.", "Counted from the valence band's top, as the known error's measurements of such crystals are too, a shift tells as much of that top as of the atom's charge. Counted from the Fermi level, as most spectra are, the line would lie higher by up to that top's real distance from the conduction band. The top is r²SCAN's, whose error differs between kinds of state, so a small shift between two crystals with unlike tops may be the functional's.", "The sites of Ca are numbered as the structure lists them, and a value without a site is the mean over its atoms.", "A positive shift is a higher binding energy than the reference's. The initial-state part is from the level's depth in the ground state, and the screening part is positive where the hole is screened less well than in the reference. Satellites, vibrations and surfaces are left out.", "The level's depth is from the crystal's own cell, and the screening part from two runs of the supercell with the same settings, with the hole and without. There the hole's atom is a species of its own, and the others may have softer PAW files.", "The reference was calculated at its measured structure.", "The remaining notes are on the crystal's structure and ground state.", "The measured crystal that matches it was made under high pressure, and may be only metastable at normal pressure.", "A real form can lie above another if it is made at high pressure or temperature. DFT can also misrank two forms, as r²SCAN puts rutile above anatase, and hcp Co above bcc.", "The gap in r²SCAN is typically 20 to 30% too narrow, by our tests."], "caution": "The crystal's structure or ground state is in some doubt; see the notes after the results.", "values": {"binding_energy_from_the_valence_band_top_eV": 344.42, "binding_energy_shift_eV": -1.78, "initial_state_part_eV": -4.8, "screening_part_eV": 3.02, "binding_energy_from_the_valence_band_top_by_site_eV": {"Ca1": 344.61, "Ca2": 344.23}, "binding_energy_shift_by_site_eV": {"Ca1": -1.59, "Ca2": -1.97}, "initial_state_part_by_site_eV": {"Ca1": -4.61, "Ca2": -5.0}, "screening_part_by_site_eV": {"Ca1": 3.01, "Ca2": 3.03}, "counted_from": "the valence band's top", "reference_counted_from": "the Fermi level"}, "structure": {"cell": {"a": 7.937, "b": 8.604, "c": 10.274, "beta": 94.99}, "sites": [["Ca", "4e", 0.0008, 0.2141, 0.128], ["Ca", "4e", 0.4653, 0.2413, 0.1461], ["Al", "4e", 0.1787, 0.5559, 0.1388], ["Al", "4e", 0.2255, 0.0591, 0.3682], ["Al", "4e", 0.2934, 0.6081, 0.6162], ["Al", "4e", 0.304, 0.0976, 0.8901], ["O", "4e", 0.0212, 0.5156, 0.8301], ["O", "4e", 0.151, 0.7424, 0.0726], ["O", "4e", 0.2147, 0.0654, 0.0393], ["O", "4e", 0.23, 0.2442, 0.2921], ["O", "4e", 0.2712, 0.0777, 0.5376], ["O", "4e", 0.2844, 0.5752, 0.2974], ["O", "4e", 0.3495, 0.5665, 0.7824], ["O", "4e", 0.4886, 0.6578, 0.5612]], "relaxed_in": "r²SCAN", "starting_structure": "a measured one from the Crystallography Open Database"}, "ground_state": {"method": "r²SCAN", "program": "our DFT code", "energy_above_hull_meV_per_atom": 10, "magnetic_order": "none"}, "notes_on_the_results": {"notes": ["The remaining notes are on the crystal's structure and ground state.", "The crystal lies 10 meV per atom above another structure of this formula, one from the Materials Project in space group P2_1/m."]}, "run_times": {"this_property": ["Our DFT code, r²SCAN DFPT permittivity and Born charges with their ground state (56 atoms, 18 k-points, 18-point k-mesh for the density and further k-points of its own for the field's response): 51 s on 16 vCPUs (AMD EPYC).", "pydefect, image-charge correction: 2 s on 4 vCPUs (AMD EPYC).", "Its runs, timed or not, include those on its reference."]}}